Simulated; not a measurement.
{"material": "amorphous Bi₅₀Pb₃₆Zr₁₄ oxide", "nominal_atomic_percent": {"Bi": 20.92, "O": 58.16, "Pb": 15.06, "Zr": 5.86}, "how_its_cells_were_made": "The learned potential PET-MAD-S 1.6 cooled 6 melts of about 100 atoms (starting temperature 4200 to 4500 K) at 91 to 98 K/ps, with its pressure corrected to DFT's, to 45% of their starting temperature, and then to 300 K in a few ps. VASP, in r²SCAN+rVV10 without spin, then relaxed each glass's atoms and volume at 0 K. Springs kept the hot anions from pairing. So fast a quench leaves more disorder than a real glass has, and the composition may really crystallise or unmix.", "cell": "Number 4 of 6. One cell's values scatter about the glass's.", "atoms_in_the_cell": {"Bi": 22, "O": 60, "Pb": 15, "Zr": 6}, "structure": {"method": "A learned potential's quench, last relaxed in r²SCAN+rVV10 by our DFT code.", "cubic_cell_side_angstrom": 12.648, "positions_angstrom": {"Bi": [[10.2, 0.5, 2.14], [1.11, 5.17, 7.12], [10.54, 4.0, 6.53], [6.14, 4.69, 3.19], [5.98, 0.53, 8.11], [4.0, 2.87, 6.58], [0.93, 7.67, 1.21], [2.46, 1.13, 9.73], [2.41, 10.73, 11.87], [4.77, 1.7, 1.94], [0.46, 1.88, 4.9], [10.66, 9.04, 2.26], [11.56, 11.35, 12.13], [8.49, 4.37, 10.07], [5.58, 11.94, 11.79], [4.47, 9.75, 8.64], [5.6, 7.44, 6.14], [2.14, 8.29, 6.31], [2.49, 4.52, 3.84], [1.4, 7.59, 10.24], [1.21, 11.16, 3.17], [11.35, 4.64, 12.39]], "O": [[1.01, 11.43, 5.28], [5.38, 8.07, 9.89], [2.35, 6.11, 5.69], [6.18, 9.21, 7.33], [2.2, 8.42, 12.44], [1.75, 2.56, 3.23], [10.4, 0.59, 9.02], [1.78, 3.59, 5.63], [4.77, 4.69, 1.64], [4.09, 8.55, 5.15], [3.0, 1.23, 5.8], [7.39, 8.22, 5.13], [6.76, 10.85, 10.18], [12.14, 1.12, 2.88], [10.74, 12.43, 5.74], [9.48, 5.96, 11.08], [2.6, 4.49, 8.32], [1.9, 0.03, 8.03], [9.57, 8.25, 0.34], [2.19, 9.65, 10.05], [4.16, 1.77, 8.55], [12.19, 4.02, 1.61], [4.5, 10.12, 11.98], [10.03, 5.54, 1.02], [1.13, 7.25, 8.06], [5.56, 6.71, 3.85], [7.33, 4.64, 12.5], [11.64, 2.35, 7.27], [9.09, 2.56, 6.23], [11.71, 3.48, 4.75], [6.74, 11.26, 4.55], [7.18, 7.85, 11.95], [5.97, 1.82, 6.45], [11.27, 0.62, 0.3], [5.44, 9.36, 2.59], [9.74, 10.94, 11.14], [4.43, 3.82, 4.28], [10.27, 10.85, 1.19], [4.8, 11.79, 7.09], [8.99, 2.8, 11.32], [0.98, 12.15, 10.6], [4.97, 12.19, 1.43], [3.4, 11.22, 4.25], [6.72, 2.49, 2.27], [9.51, 2.57, 1.74], [8.23, 0.44, 0.29], [10.19, 3.92, 8.94], [3.77, 7.82, 7.7], [2.55, 10.21, 7.35], [12.22, 9.13, 0.6], [8.05, 12.62, 7.18], [3.12, 6.54, 10.57], [5.22, 0.72, 3.76], [12.36, 6.48, 12.15], [5.83, 2.13, 12.43], [7.61, 6.62, 2.13], [11.75, 10.63, 3.45], [1.58, 9.13, 2.89], [3.69, 12.32, 10.74], [8.52, 9.44, 2.64]], "Pb": [[8.6, 0.05, 10.44], [3.73, 7.88, 3.05], [7.87, 10.29, 6.18], [7.23, 1.08, 4.71], [0.67, 2.11, 1.31], [10.83, 7.96, 11.22], [11.64, 10.48, 5.65], [4.79, 7.84, 12.05], [4.32, 5.86, 8.92], [10.31, 4.27, 2.96], [0.67, 10.96, 8.72], [8.21, 10.23, 0.36], [7.47, 8.76, 9.82], [11.64, 2.32, 9.53], [5.16, 4.26, 12.17]], "Zr": [[7.86, 2.36, 0.43], [5.15, 11.35, 3.35], [2.96, 11.95, 6.21], [7.04, 8.23, 3.19], [8.29, 6.45, 0.25], [9.84, 0.86, 7.06]]}}, "density": {"method": "The volume that VASP's r²SCAN+rVV10 gave after the learned potential's quench.", "known_error": "It was 4% from the measured density (root mean square) in 45 oxide glasses and dense films.", "g_per_cm3": 7.56}, "thermal_conductivity": {"method": "Calculated by the harmonic theory of Allen and Feldman, in r²SCAN+rVV10 without spin, by our plane-wave PAW DFT code. That relaxed the cell's atoms again at its volume, to 0.003 eV/Å, and found its force constants by perturbation theory, at 500 eV and Γ. They were interpolated to 4×4×4 wavevectors, with the long-ranged forces of the Born charges. A mode's diffusivity sums its couplings to the others by the heat flux, and we gave that sum's delta function a Gaussian's standard deviation of 0.71 meV, which is four spacings of the lower half of the modes. The modes have Bose–Einstein statistics, and the structure is frozen at every temperature. Anharmonicity, the long free paths of sound waves, any electrons' heat and a film's interfaces are left out.", "known_error": "It usually reads low, and it failed its check on films. For about 55 bulk oxide glasses at room temperature, it gave a median 0.8 of the measured value, and 0.65 to 1.1 for eight in ten. About a quarter of those were measured as diffusivities, which we multiplied by our own heat capacities. For 19 oxide and nitride films the median was 0.8 too, but that range was 0.5 to 1.6, and it predicted the changes between one laboratory's films no better than assuming none. In–Zn and In–Ga–Zn oxides read 0.45 to 0.75, and no oxide of Hf or Zr could be checked. Other temperatures are nearly unchecked, and the cold values can be much lower still, as Si₃N₄'s was at 100 K.", "at_300_k_w_per_m_k": 0.379, "along_x_y_and_z_at_300_k_w_per_m_k": [0.391, 0.372, 0.375], "by_temperature_w_per_m_k": {"100 K": 0.205, "150 K": 0.272, "200 K": 0.321, "250 K": 0.356, "300 K": 0.379, "400 K": 0.407, "500 K": 0.423, "600 K": 0.431}}, "dielectric_response": {"method": "Perturbation theory in r²SCAN+rVV10 by our DFT code, on a shifted 2×2×2 mesh, with the ions' part from the harmonic modes at Γ. One soft mode can dominate that part in a cell.", "known_error": "These weren't themselves checked against measurements. In 356 oxide cells both constants were a median 2% above those of a method in VASP, whose static constant erred by about 25% against measured oxides. That one was 1.6 to 1.8 times too high for five of nine films with much La or Zr, and only 0.4 to 0.6 of the four highest measured constants, those of Nb₂O₅, SrTa₂O₆, LaLuO₃ and a bismuth borate.", "electronic_dielectric_constant": 4.79, "static_dielectric_constant": 20.1, "mean_born_charges_e": {"Bi": 3.66, "O": -2.53, "Pb": 2.76, "Zr": 5.01}}, "run_times": ["r²SCAN+rVV10 relaxation, perturbation theory with a field and Allen–Feldman sums in our DFT code (103 atoms): 2,376 s on 16 vCPUs (AMD EPYC)."]}